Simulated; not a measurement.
{"formula": "CaPbCu2F8", "space_group": "I-4", "property": "band gap", "method": {"name": "HSE06, without phonons or spin–orbit coupling, but for the values that name the coupling", "program": "dft", "known_error": "In our tests on 44 magnetic insulators of 3d metals, HSE06 missed the measured gap, mostly an edge of absorption, by 0.7 eV on average, and was usually too wide."}, "notes": ["The least direct gap is taken within one spin.", "HSE06's band edges were sought on its k-mesh, at points where the ground state's bands lie at or near their edges, and where its own levels pointed to a narrower gap. So a place that symmetry doesn't fix is usually taken from those bands, and is only rough.", "Excitations within a partly filled d shell can absorb light far below this gap.", "That is with the moments along c, and is only an estimate, since a magnet's band edges may be other states in the two methods.", "Coordinates of k are in the reciprocal axes of the conventional cell.", "The remaining notes are on the crystal's structure and ground state.", "r²SCAN can choose the wrong magnetic order, or give one to a crystal that really has none."], "caution": "The crystal's structure or ground state is in some doubt; see the notes after the results.", "values": {"band_gap_eV": 4.12, "gap_type": "between opposite spins", "valence_top_at": "near k = (0.57, 0, 0.03)", "conduction_bottom_at": "Γ", "least_direct_gap_eV": 4.21, "least_direct_gap_at": "near k = (0.57, 0, 0.03)", "band_gap_with_spin_orbit_eV": 4.1, "sizes_of_the_largest_moments_within_atomic_spheres_μB": {"Cu": 0.82}}, "structure": {"cell": {"a": 5.586, "c": 10.548}, "sites": [["Ca", "2a", 0, 0, 0], ["Pb", "2c", 0, 0.5, 0.25], ["Cu", "2b", 0, 0, 0.5], ["Cu", "2d", 0, 0.5, 0.75], ["F", "8g", 0.1216, 0.2041, 0.8074], ["F", "8g", 0.1587, 0.7158, 0.4506]], "relaxed_in": "r²SCAN", "starting_structure": "a calculated one from the Alexandria database"}, "ground_state": {"method": "r²SCAN", "program": "dft", "energy_above_hull_meV_per_atom": 79, "band_gap_eV": 1.66, "band_gap_with_spin_orbit_eV": 1.64, "magnetic_order": "ferrimagnetic", "kind_of_order_is_decided_in_this_method": false}, "notes_on_the_results": {"notes": ["The valence top is in the spin of the positive moments, and the conduction bottom in the other.", "The gap with spin–orbit coupling is HSE06's, less the 0.02 eV that the coupling takes from the gap in r²SCAN on this structure.", "The remaining notes are on the crystal's structure and ground state.", "The magnetic order is undecided, since the lowest states are too close to rank with confidence. Its opposed Cu moments are equal, as in an antiferromagnet, and it counts as ferrimagnetic only because no symmetry relates their sites.", "The gap depends on the order: in r²SCAN and on the same k-points, another state, with a net moment of 2.0 μB per formula unit, has a gap that is 0.07 eV narrower."]}, "run_times": {"this_property": ["HSE06 single point with band energies (12 atoms, 4×4×4 k-mesh, bands at 2 k-points, spin-polarised): 69 s on 16 vCPUs (Intel Xeon)."]}}